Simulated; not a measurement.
{"material": "HfO2 with Ba on 6.25% of the cation sites and compensating vacancies on 3.12% of the O sites, as a (001) film at -2% biaxial strain", "series": ["HfO2 with n Ba on cation sites and n anion vacancies, in a cell of 32 formula units, as a (001) film at -2% strain: the number n changes", "Fluorite oxides with 2 Ba on cation sites and 2 anion vacancies, in a cell of 32 formula units, as a (001) film at -2% strain: the host changes", "HfO2 with 2 X on cation sites and 2 anion vacancies, in a cell of 32 formula units, as a (001) film at -2% strain: the element X changes", "HfO2 with 2 Ba on cation sites and 2 anion vacancies, in a cell of 32 formula units, as a (001) film: the strain changes"], "method": "Plane-wave PAW DFT in our DFT code, with static nuclei, in a neutral periodic cell of 32 formula units, Hf30Ba2O62. Structures were searched with the learned potential PET-MAD, which also proposed the steps, and relaxed on r²SCAN+rVV10's forces at the k-point (¼, ¼, ¼). Values in r²SCAN, PBEsol and LDA are each relaxed again in that functional, on its own lattice, and HSE06's are single points on the r²SCAN+rVV10 structures. Energies, gaps and charges are taken on four k-points that include Γ, after a search for lower electronic states, which also tries spin in the main method, and in the others if the gap is narrow. A gap is between the last filled and the first empty level there, a defect's included. The smooth cutoff is centred at 570 eV, or 510 eV in HSE06. The film is a bulk cell with no surfaces, whose plane is held at this strain from the same composition's stress-free polar phase (positive is tensile). It can stretch and shear out of that plane. The polar phase's long axis is a, its polar and spacer layers alternate along b, and its polar axis is c. Space groups are those of the pure oxides. The starting state was tested for a plateau by relaxing its atoms further, towards 0.001 eV/Å, and then its cell if they moved, and any fall of over 0.5 meV per formula unit was kept. The reversed states and any minimum on a route weren't tested so. The cations are in one fixed quasi-random arrangement. Coordinations are Hoppe's effective ones, with their weighted bond lengths. The dopants' and vacancies' sites aren't searched again in the reversed state, so it can differ in energy. Uniform reversal is a climbing elastic band on which the rows of anions along c are held in step, as is the ions' net shift along a and b. The atoms are otherwise free. A barrier is its top over the starting state. That top wasn't tested for a second unstable direction, so a lower way may lie beside it. The polarisation is half the charge that a reversal moves along c, by Berry phases. Those phases, and the images' and the reversed state's energies, are at (¼, ¼, ¼). The steepest slope is the field along c at which the band's own path would run downhill throughout. Nothing is relaxed in a field, so it only estimates the intrinsic coercive field. Real films switch by nuclei and moving walls, at lower fields. The free path holds no atoms, and its barrier depends on the cell's size. It was searched with PET-MAD, on which its way between the saddles rests. The other methods have only the saddle that is highest in the main one.", "known_errors": ["The checks against measurements give mean differences, for r²SCAN+rVV10 unless another method is named. Our marks were set beforehand. A value's is in brackets, and changes between compositions or stresses have to be within 50% of their size, with 80% going the right way.", "The polarisation by the tetragonal route, against spontaneous ones inferred from Y-doped HfO2 films: 12% off on 3 values (mark 20%). This met our marks.", "That polarisation, against √3 times the remanent one of (111) HfO2 films with Ce, Y or Zr: 2.1 times as large on 5 values (mark 20%); the changes are 46% off; 2 of 2 go the right way. This missed our marks. A remanent value counts only the part of a film that is polar and switches.", "The steepest slope of a uniform reversal's energy against its polarisation, on the route where it's least, against the coercive fields along c of (111) HfO2 films with Ce, Y or Zr: 7.7 times as large on 5 values (mark 50%). This missed our marks. Films switch by nuclei and moving walls.", "Barriers have no measured values. Other dopants weren't checked, nor the effects of vacancies or strain.", "VASP's r²SCAN+rVV10 differs by 4% on 22 barriers (of 74 meV per formula unit on average).", "In undoped crystals, on 24 barriers (of 106 meV per formula unit on average), the differences from the RPA are 5% for r²SCAN+rVV10, 7% for r²SCAN, 5% for PBEsol, 9% for LDA and 12% for HSE06.", "The free path is searched twice, the second time harder, and the lower sound one is kept. ", "Our DFT code warns that the Berry phases' mesh is coarse, but 2×2×4 k-points changed 15 polarisations by 0.3% at most.", "Another quasi-random arrangement of the dopants changed 48 uniform barriers by 11% on average, and 37 meV per formula unit at most."], "doubts": ["Some of these results are doubtful; see the notes after them."], "starting_state": {"r²SCAN+rVV10": {"a_b_c_A": [5.173, 4.913, 5.171], "angles_deg": [90.2, 90.0, 90.0], "volume_per_cation_site_A3": 32.85, "by_element": {"Ba": {"coordination": 6.7, "bond_A": 2.583, "bader_charge_e": 1.52}, "Hf": {"coordination": 6.6, "bond_A": 2.111, "bader_charge_e": 2.71}, "O": {"coordination": 3.2, "bond_A": 2.111, "bader_charge_e": -1.36}}, "mean_anion_shifts_from_fluorite_A": {"tetragonal_along_a": 0.343, "polar_along_c": 0.313, "antipolar_along_c": 0.321}, "mean_stress_in_the_plane_GPa": -8.9}, "gap_eV": {"r²SCAN+rVV10": 4.41, "HSE06": 5.49}}, "uniform_reversal": {"by the tetragonal structure": {"motion": "The threefold oxygens go back through their fluorite sites, and the same layers end polar.", "no_band_to_a_reversed_state": "In r²SCAN+rVV10 the reversed state relaxed to a structure nearer to the tetragonal phase. It ended 0.43 Å rms from the pure tetragonal phase, with 8 atoms over 0.7 Å from its sites, and 22% of the way to the antipolar phase."}, "with the layers changing roles": {"motion": "The spacer layers turn polar as the polar ones turn into spacers. Halfway is the Pbcn structure, or the tetragonal one where the antipolar shift vanishes.", "no_band_to_a_reversed_state": "In r²SCAN+rVV10 the reversed state distorted past our own limits for counting it as that phase, or changed its variant. It ended 0.46 Å rms from the pure polar phase, with 15 atoms over 0.7 Å from its sites, and 49% of the way to the tetragonal phase."}, "across the cation planes": {"motion": "The threefold oxygens go on through a plane of cations, by the Pbcm structure. That moves charge the opposite way to the other two routes.", "barrier_meV_per_formula_unit": {"r²SCAN+rVV10": 127.4, "r²SCAN": 132.7, "PBEsol": 126.0, "LDA": 129.2, "HSE06": 139.2}, "polarisation_uC_per_cm2": {"r²SCAN+rVV10": 59.2, "r²SCAN": 60.5, "PBEsol": 59.7, "LDA": 59.8}, "steepest_slope_as_a_field_there_and_back_MV_per_cm": {"r²SCAN+rVV10": [20.0, 17.3], "r²SCAN": [20.5, 17.3], "PBEsol": [20.4, 17.1], "LDA": [21.4, 18.5]}, "reversed_state's_energy_meV_per_formula_unit": {"r²SCAN+rVV10": 0.0, "r²SCAN": 0.0, "PBEsol": 0.0, "LDA": 0.0}, "r²SCAN+rVV10": {"anions'_mean_travel_against_the_cations_A": 0.626, "effective_charge_of_an_anion_over_that_travel_e": -2.0, "images": {"charge_switched_uC_per_cm2": [0.0, 6.0, 14.7, 25.4, 39.3, 56.5, 71.3, 86.7, 99.8, 110.2, 118.3], "energy_meV_per_formula_unit": [0.0, 8.5, 39.9, 80.7, 114.0, 127.3, 118.6, 87.8, 49.2, 13.2, 0.0], "largest_force_left_eV_per_A": 0.04}}, "top": {"r²SCAN+rVV10": {"a_b_c_A": [5.173, 4.913, 5.172], "angles_deg": [91.2, 90.0, 90.0], "volume_per_cation_site_A3": 32.85, "by_element": {"Ba": {"coordination": 7.3, "bond_A": 2.636, "bader_charge_e": 1.52}, "Hf": {"coordination": 6.0, "bond_A": 2.097, "bader_charge_e": 2.7}, "O": {"coordination": 3.0, "bond_A": 2.091, "bader_charge_e": -1.36}}, "mean_anion_shifts_from_fluorite_A": {"tetragonal_along_a": 0.36, "polar_along_c": 0.614, "antipolar_along_c": 0.605}, "mean_stress_in_the_plane_GPa": -6.3}, "gap_eV": {"r²SCAN+rVV10": 4.03, "HSE06": 5.1}}}}, "lowest_free_path_found": {"search": "PET-MAD relaxed 2 paths, towards 1 reversed state. The one that was kept, by its r²SCAN+rVV10 top, began as the route across the cation planes, taken by single rows of oxygen. It has 6 high summits in PET-MAD, of which r²SCAN+rVV10 refined 2.", "barrier_meV_per_formula_unit": {"r²SCAN+rVV10": 13.3, "r²SCAN": 14.2, "PBEsol": 13.2, "LDA": 13.9, "HSE06": 14.9}, "PET-MAD": {"deepest_well_on_the_way_under_both_polar_states_meV_per_formula_unit": 37}, "r²SCAN+rVV10": {"barrier_eV_per_cell": 0.43, "barrier_over_the_lowest_uniform_one": 0.1, "rows_of_oxygen_at_the_top": {"under a fifth of the way": 0, "on their way": 1, "over four fifths of the way": 7}}, "top": {"r²SCAN+rVV10": {"a_b_c_A": [5.173, 4.913, 5.172], "angles_deg": [89.0, 89.9, 90.0], "volume_per_cation_site_A3": 32.85, "by_element": {"Ba": {"coordination": 6.9, "bond_A": 2.596, "bader_charge_e": 1.52}, "Hf": {"coordination": 6.5, "bond_A": 2.11, "bader_charge_e": 2.71}, "O": {"coordination": 3.2, "bond_A": 2.11, "bader_charge_e": -1.36}}, "mean_anion_shifts_from_fluorite_A": {"tetragonal_along_a": 0.307, "polar_along_c": 0.896, "antipolar_along_c": 0.887}, "mean_stress_in_the_plane_GPa": -8.4}, "gap_eV": {"r²SCAN+rVV10": 4.31, "HSE06": 5.39}}}, "changes": {"from": "HfO2 with Ba on 6.25% of the cation sites and compensating vacancies on 3.12% of the O sites, as a (001) film at 0% biaxial strain", "the barrier to uniform reversal across the cation planes, in meV per formula unit": {"r²SCAN+rVV10": -14.0, "r²SCAN": -17.4, "PBEsol": -14.0, "LDA": -10.2, "HSE06": -21.6, "methods_agree_on_the_sign": "yes"}, "the barrier on the lowest free path found, in meV per formula unit": {"r²SCAN+rVV10": -12.1, "r²SCAN": -16.4, "PBEsol": -13.2, "LDA": -10.7, "HSE06": -16.8, "methods_agree_on_the_sign": "yes"}, "the polarisation that reverses across the cation planes, in μC/cm²": {"r²SCAN+rVV10": -1.9, "r²SCAN": -2.4, "PBEsol": -1.9, "LDA": -1.2, "methods_agree_on_the_sign": "yes"}}, "r²SCAN+rVV10_structure_at_the_top_across_the_cation_planes": {"cell_A": [[10.345, 0.0, 0.0], [0.0, 9.826, 0.0], [-0.007, -0.219, 10.341]], "fractional_positions": {"Ba": "0.9928 0.9631 0.9759; 0.2556 0.4638 0.2195", "Hf": "0.0168 0.0099 0.4891; 0.9812 0.2417 0.2546; 0.9803 0.2469 0.7361; 0.0141 0.5250 0.9632; 0.0204 0.5103 0.4727; 0.9956 0.7267 0.2351; 0.9859 0.7408 0.7093; 0.2337 0.0152 0.2231; 0.2328 0.0202 0.7217; 0.2533 0.2341 0.9723; 0.2656 0.2357 0.4921; 0.2333 0.5116 0.7298; 0.2714 0.7489 0.9753; 0.2674 0.7413 0.4748; 0.5134 0.0206 0.9867; 0.5197 0.0127 0.4843; 0.5027 0.2346 0.2431; 0.4878 0.2359 0.7300; 0.5094 0.5185 0.9825; 0.5113 0.5203 0.4861; 0.4824 0.7448 0.2444; 0.4813 0.7501 0.7417; 0.7434 0.0175 0.2162; 0.7347 0.0181 0.7202; 0.7673 0.2411 0.9743; 0.7680 0.2496 0.4822; 0.7361 0.5142 0.2367; 0.7298 0.5161 0.7310; 0.7498 0.7370 0.9909; 0.7610 0.7337 0.4903", "O": "0.1374 0.1967 0.1224; 0.1297 0.1517 0.3596; 0.1209 0.1585 0.6062; 0.1248 0.1472 0.8468; 0.0277 0.4344 0.2636; 0.1963 0.4220 0.4846; 0.0493 0.4381 0.7230; 0.1875 0.4267 0.9381; 0.1164 0.6634 0.0939; 0.1241 0.6590 0.3643; 0.1317 0.6489 0.6038; 0.1164 0.6785 0.8547; 0.0588 0.9197 0.2282; 0.1998 0.9313 0.4811; 0.0583 0.9279 0.6959; 0.2257 0.9397 0.0119; 0.3816 0.1182 0.1120; 0.3743 0.1096 0.3524; 0.3785 0.1009 0.6038; 0.3758 0.1082 0.8557; 0.4406 0.3325 0.4503; 0.3088 0.3253 0.7098; 0.4175 0.3472 0.0177; 0.3852 0.6361 0.0985; 0.3854 0.6072 0.3633; 0.3757 0.6120 0.6106; 0.3716 0.5985 0.8555; 0.3089 0.8348 0.2536; 0.4509 0.8295 0.4648; 0.3007 0.8341 0.7459; 0.4576 0.8335 0.9432; 0.6290 0.1617 0.1080; 0.6302 0.1386 0.3577; 0.6228 0.1631 0.6023; 0.6178 0.1509 0.8583; 0.5501 0.4301 0.2280; 0.6906 0.4354 0.4898; 0.5504 0.4260 0.7274; 0.6865 0.4251 0.9671; 0.6238 0.6499 0.1064; 0.6306 0.6553 0.3543; 0.6227 0.6586 0.6116; 0.6225 0.6543 0.8558; 0.5625 0.9269 0.2113; 0.6989 0.9243 0.4988; 0.5533 0.9331 0.7071; 0.7026 0.9357 0.9887; 0.8721 0.1351 0.1136; 0.8756 0.0872 0.3593; 0.8750 0.1061 0.6056; 0.8596 0.1162 0.8457; 0.7921 0.3266 0.2735; 0.9492 0.3211 0.4797; 0.8016 0.3327 0.7095; 0.9377 0.3399 0.9469; 0.8738 0.5940 0.1044; 0.8696 0.6135 0.3585; 0.8715 0.5989 0.6071; 0.8725 0.6216 0.8594; 0.8256 0.8336 0.1779; 0.9404 0.8227 0.5006; 0.8169 0.8418 0.7593"}}, "notes_on_the_results": {"doubts": ["In PET-MAD the free path passes through a structure 37 meV per formula unit below both polar states. The barrier that is given counts from the start, and the climb out of that structure is larger."]}, "run_times": ["tighter r²SCAN+rVV10 relaxations of the phases in our DFT code, 6 runs (94 atoms): 53 to 105 s each on 8 vCPUs (AMD EPYC, AMD EPYC 9755).", "one route's r²SCAN+rVV10 relaxations and elastic bands in our DFT code, with starts and steps from PET-MAD, 3 runs (94 atoms): 346 to 1,076 s each on 8 vCPUs (AMD EPYC 9755).", "a search for paths with PET-MAD, and its r²SCAN+rVV10 saddles in our DFT code, 2 runs (94 atoms): 629 to 950 s each on 16 vCPUs (AMD EPYC 9755).", "r²SCAN+rVV10 single points in our DFT code, with a search for lower electronic states and Bader charges (94 atoms): 2,133 s on 8 vCPUs (AMD EPYC 9755).", "the phases, bands and saddle relaxed again in r²SCAN, in our DFT code, with steps from PET-MAD (94 atoms): 975 s on 8 vCPUs (AMD EPYC 9755).", "tighter r²SCAN relaxations of the phases in our DFT code (94 atoms): 329 s on 8 vCPUs (AMD EPYC 9755).", "r²SCAN single points in our DFT code, with a search for lower electronic states (94 atoms): 740 s on 8 vCPUs (AMD EPYC 9755).", "the phases, bands and saddle relaxed again in PBEsol, in our DFT code, with steps from PET-MAD (94 atoms): 914 s on 8 vCPUs (AMD EPYC 9755).", "tighter PBEsol relaxations of the phases in our DFT code (94 atoms): 289 s on 8 vCPUs (AMD EPYC 9755).", "PBEsol single points in our DFT code, with a search for lower electronic states (94 atoms): 212 s on 8 vCPUs (AMD EPYC 9755).", "the phases, bands and saddle relaxed again in LDA, in our DFT code, with steps from PET-MAD (94 atoms): 750 s on 8 vCPUs (AMD EPYC 9755).", "tighter LDA relaxations of the phases in our DFT code (94 atoms): 274 s on 8 vCPUs (AMD EPYC 9755).", "LDA single points in our DFT code, with a search for lower electronic states (94 atoms): 200 s on 8 vCPUs (AMD EPYC 9755).", "HSE06 single points in our DFT code, with a search for lower electronic states (94 atoms): 63 s on one H100.", "r²SCAN+rVV10 single points in our DFT code, with a search for lower electronic states and Berry phases (94 atoms): 760 s on 8 vCPUs (AMD EPYC 9755).", "r²SCAN single points in our DFT code, with a search for lower electronic states and Berry phases (94 atoms): 909 s on 8 vCPUs (AMD EPYC 9755).", "PBEsol single points in our DFT code, with a search for lower electronic states and Berry phases (94 atoms): 201 s on 8 vCPUs (AMD EPYC 9755).", "LDA single points in our DFT code, with a search for lower electronic states and Berry phases (94 atoms): 185 s on 8 vCPUs (AMD EPYC 9755)."]}